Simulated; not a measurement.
{"formula": "La5Zn4Ga", "space_group": "P4/mmm", "property": "a calculation that gave no result", "of": {"calculation": "magnetocrystalline anisotropy", "settings": {"functional": "r2SCAN", "self-consistent": false}}, "method": {"name": "magnetocrystalline anisotropy, for the crystal as relaxed in r²SCAN", "program": "dft"}, "caution": "The crystal's structure or ground state is in some doubt; see the notes after the results.", "structure": {"cell": {"a": 3.751, "c": 18.878}, "sites": [["La", "1a", 0, 0, 0], ["La", "2g", 0, 0, 0.199], ["La", "2g", 0, 0, 0.3999], ["Zn", "2h", 0.5, 0.5, 0.1003], ["Zn", "2h", 0.5, 0.5, 0.2976], ["Ga", "1d", 0.5, 0.5, 0.5]], "relaxed_in": "r²SCAN", "starting_structure": "a calculated one from the Alexandria database"}, "ground_state": {"method": "r²SCAN", "program": "dft", "energy_above_hull_meV_per_atom": 19, "magnetic_order": "ferromagnetic", "kind_of_order_is_decided_in_this_method": false}, "notes_on_the_results": {"notes": ["The anisotropy is not settled, since the spins' response to spin–orbit coupling could not be solved.", "The remaining notes are on the crystal's structure and ground state.", "The magnetic order is undecided, since the lowest states are too close to rank with confidence. DFT often gives a metal weak moments that the real one lacks, so this one's may not be real."]}, "run_times": {"this_calculation": ["r²SCAN single point with force-theorem magnetic anisotropy, stopped by an error (10 atoms, 162 k-points, spin-polarised): 42 s on 16 vCPUs (AMD EPYC)."]}}